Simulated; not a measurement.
{"material": "amorphous SiO₂/largely crystalline HfO₂ with an oxide layer of Sc, at 10.9×10¹⁴ cations/cm²", "family": "thinner and thicker dipole layers between amorphous silica and largely crystalline hafnia", "design": {"dopant": "Sc", "codopant": null, "share": 50, "cations": 12}, "added_cations_1e14_per_cm2": {"Sc": 10.88}, "method": "Learned potentials made this structure. NEP89 quenched the two films, and PET-MAD relaxed them, and then, with every mass set to 25 u, melted the middle of the stack at 5000 K, held it at 3200 K for 4.5 ps, cooled it to 1400 K in 9 ps and then to 100 K, and relaxed it. r²SCAN at 500 eV (PAW, Γ point, dipole correction) then relaxed it for up to 12 steps, towards 0.12 eV/Å. Atoms tagged 0 stayed where the potentials put them, and those tagged 2 moved as one body. The undoped stacks' and crystalline oxides' values were calculated beforehand in the DFT code, with the same PAW files. A threshold shift is the vacuum step of a blank, which is the same stack with a layer of HfO₂, less this stack's. The blank's layer has as many cations as this one. What HSE06 adds to the blank is taken from a blank with eight. No cell was tested for whether bonds still join the silica to the hafnia.", "check_against_measurements": "At this dose the method failed its check. With La, Al and Y, mean shifts from the blank were 0.37 V off, where predicting no shift gives 0.29, though the three came out in the measured order. From the stack with no layer, which wasn't the check's zero, they were 0.20 V off. The measured values were interpolated or scaled from other doses, and the other elements and quantities are unchecked at this one. Measured with Sc alone, in other stacks: −0.05 V for a whole film of its oxide, with fixed charge taken out (Adachi et al., ECS Transactions 11(4), 157, 2007).", "limits": "There is no silicon channel, gate metal or fixed charge, and the layer was put at the interface by hand. The potentials have no explicit long-range electrostatics. PET-MAD's energies favour large dipoles more than r²SCAN's do, so it probably exaggerates differences between layers. The slab's free faces can set its gap. The melt's height is fixed by an assumed volume for each oxide, which the added thickness mostly repeats.", "note": "This is one small glass. Its step scatters from glass to glass by 0.6 to 1.2 V, depending on the layer, so only the mean of many is a prediction. A state's shares are as the DFT code divides it among the atoms, and another division would give other shares.", "zero_of_the_shifts": "The blank only adds HfO₂ to HfO₂, which should shift nothing, yet its vacuum step lies 0.41 ± 0.05 V from that of the stack with no layer, for an unknown cause. So the zero of these shifts is unsure by about that much, and those from the blank were mostly more negative than the measured ones. This layer's mean shift is negative from the blank and positive from the stack with no layer, so the calculation doesn't show which way it moves a threshold.", "threshold_shift_of_all_cells_V": {"mean": -0.152, "standard_error": 0.078, "cells": 127, "mean_from_the_stack_with_no_layer": 0.263}, "r2SCAN": {"vacuum_step_hafnia_less_silica_eV": -1.565, "slab_gap_eV": 4.058, "highest_filled_state_shares": {"O": 0.94, "Si": 0.02, "Hf": 0.01, "Sc": 0.04}, "lowest_empty_state_shares": {"O": 0.4, "Si": 0.0, "Hf": 0.59, "Sc": 0.01}, "threshold_shift_V": -0.312, "largest_force_left_eV_per_angstrom": 0.175, "dopants": {"Sc": {"effective_coordination_number": 4.8, "oxygen_bond_angstrom": 2.069, "share_of_its_oxygens_on_Si": 0.41, "share_of_its_oxygens_on_Hf": 0.51}}, "Si_O_Si_bridges": 40, "oxygens_on_one_Si": 16, "O_O_bonds": 0}, "structure_from_the_learned_potentials": {"cell_angstrom": [10.5, 10.5, 30.0], "elements": "O O O O O O Si O O O O Si O Si O O O O O O Si Si O O O Si O O Si Si O O Si O O O Si Si O O O Si O Si O Si O O O O O Si Si Si O O Si Si O Si O Si O Si O O O Si O O O Si O O O Hf O O O Hf Hf Hf O O O Hf Hf O O O O O O O O O O O Hf O O Hf O Hf O Hf O O Hf Hf O O Hf O O Hf Hf Hf O O O O O Hf Hf Hf O O O O O O Hf O O O Hf Hf O O Hf Hf O O Sc O O O O Sc O Sc O Sc Sc O O O O O Sc Sc O O O Sc O O Sc Sc O Sc O Sc", "tags": "100011010110110101000100011010111101001101001011100110001101101100100010121122221211212212122221111112212112212121122112222121111212211211122212111111111111111111111111111111", "positions_angstrom": [[0.296, 5.71, 13.085], [0.661, 9.747, 8.257], [6.392, 0.08, 5.993], [7.056, 6.276, 7.882], [8.768, 1.791, 12.231], [6.556, 4.417, 9.815], [3.548, 4.322, 8.504], [5.318, 2.76, 14.585], [1.014, 5.761, 5.634], [2.502, 7.991, 9.446], [5.23, 7.116, 15.883], [2.032, 4.522, 5.933], [4.173, 7.23, 11.414], [7.55, 9.085, 9.729], [0.21, 8.219, 6.139], [8.805, 2.258, 9.59], [8.786, 9.761, 6.982], [3.744, 5.568, 9.457], [6.623, 9.384, 8.407], [3.448, 2.837, 9.152], [7.683, 5.137, 8.813], [2.412, 8.201, 17.521], [4.848, 4.446, 7.535], [6.923, 8.059, 6.057], [3.56, 4.6, 5.282], [9.737, 6.929, 9.412], [9.048, 1.364, 14.874], [0.083, 6.417, 8.046], [1.908, 9.55, 9.372], [8.781, 2.547, 8.007], [8.808, 8.216, 9.139], [1.032, 10.256, 13.428], [2.017, 9.546, 12.407], [1.705, 7.948, 12.659], [0.452, 0.403, 5.879], [8.956, 3.851, 14.111], [10.4, 6.648, 6.436], [6.131, 1.59, 6.56], [0.506, 2.452, 13.538], [2.362, 1.297, 15.463], [1.228, 3.154, 5.484], [9.379, 2.408, 13.606], [7.602, 1.926, 7.119], [0.953, 1.858, 6.446], [0.012, 7.297, 10.771], [5.069, 4.354, 5.928], [8.759, 5.723, 9.851], [2.563, 4.402, 14.687], [6.541, 2.007, 10.854], [2.431, 1.623, 7.055], [10.278, 2.245, 7.5], [5.538, 3.903, 13.443], [8.09, 1.464, 10.8], [3.51, 1.493, 8.247], [5.62, 2.829, 5.608], [5.017, 1.381, 7.713], [6.24, 6.729, 14.646], [6.17, 3.568, 11.146], [8.871, 6.285, 5.949], [3.115, 6.728, 10.364], [1.478, 9.898, 10.886], [7.275, 6.494, 6.291], [4.694, 3.658, 11.996], [0.886, 6.734, 12.01], [2.263, 4.556, 7.545], [8.531, 4.134, 7.875], [6.625, 8.467, 10.833], [10.399, 9.663, 6.812], [6.222, 5.468, 5.536], [3.064, 0.186, 9.056], [8.188, 10.431, 10.394], [7.186, 9.444, 6.872], [7.542, 4.083, 20.943], [4.033, 10.286, 24.706], [4.294, 4.766, 17.157], [9.33, 8.125, 20.608], [9.27, 2.639, 22.705], [7.53, 7.846, 24.661], [7.535, 10.288, 24.709], [5.781, 3.887, 24.289], [5.819, 2.976, 20.656], [7.532, 1.228, 23.184], [0.704, 9.321, 20.548], [5.897, 4.33, 19.025], [4.031, 2.593, 24.656], [0.434, 0.319, 19.154], [4.036, 6.473, 23.183], [9.282, 0.109, 22.895], [0.501, 4.064, 20.528], [4.03, 5.036, 24.714], [2.246, 4.24, 18.768], [2.276, 2.633, 22.703], [0.536, 5.033, 24.718], [9.278, 7.887, 22.703], [5.784, 0.11, 22.891], [9.045, 4.201, 18.898], [2.269, 1.422, 19.006], [7.508, 1.509, 21.042], [2.211, 2.924, 20.538], [7.528, 9.268, 20.744], [0.568, 1.516, 20.991], [5.785, 9.138, 24.281], [5.778, 2.636, 22.7], [4.086, 5.43, 19.129], [7.531, 5.038, 24.718], [9.27, 3.013, 20.667], [7.496, 6.803, 21.052], [0.526, 2.591, 24.659], [9.28, 3.888, 24.293], [5.716, 8.198, 20.542], [5.784, 5.357, 22.899], [4.083, 1.504, 20.925], [7.532, 6.476, 23.188], [4.015, 6.742, 21.004], [9.727, 9.421, 15.701], [2.286, 9.135, 24.281], [0.536, 6.47, 23.186], [7.553, 0.3, 19.339], [9.234, 6.848, 19.059], [2.292, 7.882, 22.696], [7.525, 2.594, 24.661], [4.04, 7.844, 24.654], [9.284, 5.361, 22.906], [2.247, 7.988, 20.673], [4.032, 1.224, 23.181], [0.291, 5.102, 18.485], [0.55, 6.829, 21.061], [3.835, 9.317, 20.406], [2.554, 7.062, 18.79], [0.541, 7.841, 24.653], [5.911, 1.737, 19.048], [2.284, 5.355, 22.896], [9.283, 9.139, 24.286], [5.708, 10.18, 15.673], [5.682, 6.937, 18.962], [0.534, 10.282, 24.712], [9.542, 8.18, 17.222], [4.2, 0.482, 19.079], [3.986, 4.042, 20.651], [2.28, 0.107, 22.892], [0.531, 1.223, 23.186], [2.282, 3.886, 24.289], [7.59, 8.591, 16.934], [5.785, 7.885, 22.696], [0.504, 0.487, 15.053], [2.476, 7.319, 16.211], [1.001, 8.949, 17.861], [0.265, 3.738, 16.996], [9.25, 9.537, 18.923], [1.503, 4.143, 13.16], [4.212, 1.803, 17.188], [9.112, 2.387, 17.223], [9.287, 1.606, 19.192], [2.03, 2.452, 17.038], [4.311, 1.078, 15.247], [6.242, 7.926, 13.62], [5.307, 5.374, 14.164], [2.007, 5.805, 11.22], [0.386, 1.149, 17.213], [7.754, 0.862, 17.304], [5.594, 8.668, 17.054], [7.526, 5.564, 19.488], [3.594, 9.864, 12.663], [7.685, 6.328, 15.166], [5.847, 9.689, 18.926], [5.752, 3.271, 17.22], [3.581, 9.347, 17.656], [10.193, 6.293, 16.837], [3.596, 5.789, 15.583], [7.813, 10.274, 15.678], [6.926, 4.009, 12.552], [5.196, 8.651, 12.131], [7.65, 3.716, 16.662], [8.971, 5.006, 15.616]]}, "structure_after_r2SCAN": {"cell_angstrom": [10.5, 10.5, 30.0], "elements": "O O O O O O Si O O O O Si O Si O O O O O O Si Si O O O Si O O Si Si O O Si O O O Si Si O O O Si O Si O Si O O O O O Si Si Si O O Si Si O Si O Si O Si O O O Si O O O Si O O O Hf O O O Hf Hf Hf O O O Hf Hf O O O O O O O O O O O Hf O O Hf O Hf O Hf O O Hf Hf O O Hf O O Hf Hf Hf O O O O O Hf Hf Hf O O O O O O Hf O O O Hf Hf O O Hf Hf O O Sc O O O O Sc O Sc O Sc Sc O O O O O Sc Sc O O O Sc O O Sc Sc O Sc O Sc", "tags": "100011010110110101000100011010111101001101001011100110001101101100100010121122221211212212122221111112212112212121122112222121111212211211122212111111111111111111111111111111", "positions_angstrom": [[0.446, 6.0, 13.305], [0.661, 9.747, 8.257], [6.392, 0.08, 5.993], [7.056, 6.276, 7.882], [8.75, 1.952, 12.144], [6.509, 4.412, 9.709], [3.548, 4.322, 8.504], [5.556, 3.433, 14.577], [1.014, 5.761, 5.634], [2.517, 8.03, 9.563], [5.568, 7.673, 15.611], [2.032, 4.522, 5.933], [4.228, 7.152, 11.514], [7.55, 9.002, 9.706], [0.21, 8.219, 6.139], [8.728, 2.114, 9.547], [8.786, 9.761, 6.982], [3.66, 5.547, 9.506], [6.623, 9.384, 8.407], [3.448, 2.837, 9.152], [7.683, 5.137, 8.813], [2.614, 9.026, 17.056], [4.848, 4.446, 7.535], [6.923, 8.059, 6.057], [3.56, 4.6, 5.282], [9.748, 6.936, 9.415], [9.23, 1.977, 14.675], [0.083, 6.417, 8.046], [1.886, 9.585, 9.368], [8.781, 2.547, 8.007], [8.909, 8.289, 9.14], [1.488, 10.618, 13.373], [2.125, 9.754, 12.227], [1.731, 8.189, 12.602], [0.452, 0.403, 5.879], [9.042, 4.311, 13.761], [10.4, 6.648, 6.436], [6.131, 1.59, 6.56], [0.588, 2.854, 13.147], [2.56, 2.115, 14.985], [1.228, 3.154, 5.484], [9.457, 2.865, 13.305], [7.602, 1.926, 7.119], [0.953, 1.858, 6.446], [0.01, 7.269, 10.801], [5.069, 4.354, 5.928], [8.753, 5.742, 9.847], [2.716, 4.863, 14.706], [6.452, 2.095, 10.916], [2.431, 1.623, 7.055], [10.278, 2.245, 7.5], [5.742, 4.435, 13.322], [7.969, 1.466, 10.806], [3.51, 1.493, 8.247], [5.62, 2.829, 5.608], [5.017, 1.381, 7.713], [6.545, 7.345, 14.349], [6.152, 3.685, 11.099], [8.871, 6.285, 5.949], [3.153, 6.75, 10.438], [1.322, 10.015, 10.811], [7.275, 6.494, 6.291], [4.747, 3.972, 12.013], [0.915, 6.931, 12.079], [2.263, 4.556, 7.545], [8.531, 4.134, 7.875], [6.675, 8.049, 10.588], [10.399, 9.663, 6.812], [6.222, 5.468, 5.536], [3.064, 0.186, 9.056], [7.872, 10.373, 10.592], [7.186, 9.444, 6.872], [7.708, 4.967, 20.542], [4.208, 11.201, 24.26], [4.451, 5.525, 16.782], [9.529, 9.002, 20.15], [9.444, 3.555, 22.258], [7.704, 8.761, 24.214], [7.71, 11.204, 24.263], [5.955, 4.802, 23.842], [5.994, 3.86, 20.211], [7.706, 2.144, 22.738], [0.918, 10.191, 20.032], [6.07, 5.228, 18.623], [4.205, 3.508, 24.21], [0.603, 1.225, 18.682], [4.21, 7.388, 22.737], [9.457, 1.024, 22.449], [0.666, 4.93, 20.088], [4.204, 5.952, 24.268], [2.371, 5.094, 18.286], [2.45, 3.548, 22.257], [0.71, 5.948, 24.272], [9.452, 8.802, 22.257], [5.959, 1.025, 22.445], [9.193, 5.096, 18.507], [2.431, 2.286, 18.609], [7.699, 2.397, 20.595], [2.355, 3.796, 20.079], [7.725, 10.144, 20.304], [0.691, 2.396, 20.545], [5.959, 10.054, 23.835], [5.953, 3.552, 22.254], [4.245, 6.28, 18.696], [7.705, 5.953, 24.272], [9.423, 3.876, 20.197], [7.663, 7.694, 20.596], [0.7, 3.506, 24.213], [9.454, 4.803, 23.847], [5.896, 9.079, 20.104], [5.958, 6.273, 22.453], [4.284, 2.381, 20.503], [7.707, 7.392, 22.742], [4.196, 7.612, 20.572], [9.834, 10.082, 15.23], [2.46, 10.05, 23.835], [0.711, 7.386, 22.74], [7.736, 1.156, 18.892], [9.47, 7.687, 18.632], [2.466, 8.797, 22.25], [7.699, 3.51, 24.215], [4.214, 8.759, 24.208], [9.458, 6.276, 22.46], [2.436, 8.865, 20.227], [4.206, 2.139, 22.735], [0.425, 5.919, 18.018], [0.73, 7.728, 20.644], [4.01, 10.184, 19.991], [2.73, 7.931, 18.35], [0.715, 8.756, 24.207], [6.106, 2.616, 18.609], [2.458, 6.27, 22.45], [9.458, 10.055, 23.84], [5.858, 10.792, 15.307], [5.797, 7.841, 18.501], [0.708, 11.197, 24.266], [9.741, 8.946, 16.814], [4.367, 1.352, 18.672], [4.124, 4.903, 20.192], [2.455, 1.022, 22.446], [0.706, 2.138, 22.74], [2.456, 4.802, 23.843], [7.756, 9.295, 16.596], [5.959, 8.801, 22.25], [0.728, 1.104, 14.772], [2.82, 8.106, 15.776], [1.186, 9.774, 17.289], [0.336, 4.562, 16.483], [9.446, 10.388, 18.473], [1.815, 4.421, 13.084], [4.336, 2.566, 16.859], [9.22, 3.091, 16.608], [9.446, 2.484, 18.68], [2.24, 3.41, 16.471], [4.486, 1.71, 15.076], [6.42, 8.574, 13.357], [5.587, 5.977, 13.86], [2.024, 5.892, 11.383], [0.619, 1.969, 16.744], [7.857, 1.594, 16.866], [5.762, 9.312, 16.75], [7.709, 6.405, 19.06], [3.707, 9.952, 12.068], [8.043, 6.97, 14.693], [6.013, 10.55, 18.522], [5.982, 4.045, 16.807], [3.763, 10.191, 17.208], [10.466, 7.115, 16.383], [3.832, 6.503, 15.214], [7.913, 10.897, 15.29], [7.04, 4.287, 12.338], [5.284, 8.751, 11.784], [7.816, 4.467, 16.283], [9.514, 5.763, 14.977]]}, "run_times": ["melt and quench of 2 cells with the learned potential PET-MAD, 64 runs (174 atoms): 2,165 to 7,647 s each on 4 vCPUs (AMD EPYC, Intel Xeon).", "r²SCAN relaxation, 128 runs (174 atoms): 92 to 1,336 s each on 16 vCPUs (AMD EPYC, Intel Xeon).", "HSE06 single point, 4 runs (174 atoms): 486 to 856 s each on 16 vCPUs (AMD EPYC, Intel Xeon)."]}